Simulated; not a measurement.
{"formula": "Zn2SnO4", "space_group": "Imma", "property": "point defect", "of": {"defect": "Li on Zn's site", "site": ["Zn", "4c", 0.25, 0.25, 0.25]}, "method": {"name": "DD-RSH-CAM supercell at one k-point, with the atoms held where r²SCAN left them after a search in PBEsol, and corrected for its size", "program": "VASP 6.6.1, with our DFT code for the band gap and the permittivities, and pydefect 0.10.1 for the correction", "known_error": "Four deep acceptors' levels were 0.4 to 1.2 eV deeper than measured."}, "notes": ["VASP then ran DD-RSH-CAM on three of the defect's structures and on the perfect cell, with the atoms held. Those are the states that were stable in r²SCAN or might become so, and the hybrid hasn't tested any other charge. The valence-band top is the perfect cell's highest level, moved by r²SCAN's step from its k-point to the true top, and the gap of 4.3 eV is DD-RSH-CAM's by our DFT code. These values leave out spin–orbit coupling, which hardly changes the ground state's gap. DD-RSH-CAM's share of exact exchange falls from 100% at short range to 24% at long range, which is the inverse of the crystal's electronic permittivity, and is half way between at 0.3 Å.", "This Li has no valence electron left to give once the defect's charge is −1, so at +1 the further holes are on the host's atoms, some of which may have formed a new bond. Only the nearest neighbours are listed, so longer bonds may be left out.", "In our tests on nine oxides of Zn, Cd or main-group metals, DD-RSH-CAM's gap was always wider than the measured one, by 0.7 eV on average. So this gap may be too wide, and levels may lie nearer one edge or both than is given.", "The remaining notes are on the crystal's structure and ground state.", "The gap of an oxide of Zn, Cd, In or tetravalent Sn in r²SCAN is often half the real one."], "caution": "Some of these results are doubtful; see the notes after them.", "values": {"host_band_gap_eV": 4.31, "stable_charges": [1, -1], "further_charges_may_be_stable": true, "transition_levels": [{"charges": "+1/-1", "above_valence_band_eV": 1.17, "below_conduction_band_eV": 3.14}]}, "structure": {"cell": {"a": 5.996, "b": 6.236, "c": 8.672}, "sites": [["Zn", "4c", 0.25, 0.25, 0.25], ["Zn", "4e", 0, 0.25, 0.641], ["Sn", "4a", 0, 0, 0], ["O", "8h", 0, 0.0168, 0.2348], ["O", "8i", 0.2332, 0.25, 0.0008]], "relaxed_in": "r²SCAN", "starting_structure": "a calculated one from the Materials Project"}, "ground_state": {"method": "r²SCAN", "program": "our DFT code", "energy_above_hull_meV_per_atom": 19, "magnetic_order": "none"}, "notes_on_the_results": {"notes": ["Charges from +1 to −1 were calculated, in a supercell of 84 atoms whose images lie 10.5 Å apart. There, at one mean-value k-point, away from Γ, VASP relaxed eight defect structures with PBEsol, and then, with r²SCAN, the best at each charge that the defect held. A relaxation stops, often at its first step in the second functional, once it is predicted to gain under 4 meV more in the first or 8 meV in the second, and that gain is counted. One that runs out of steps may have up to 50 meV left. The size correction (after Kumagai and Oba) uses a static permittivity of 10.7 to 11.2 by axis. Of two sites it is on the one that is lowest at a charge of −1, by 0.09 eV in PBEsol. Its other charges were started only there, and on another site its levels may differ.", "As the Fermi level rises through the gap, the defect's charge goes from +1 to −1. (+1/−1) lies 1.17 eV above the valence-band top and 3.14 eV below the conduction-band bottom. It takes more than one electron at once, but there the charge 0 lies 0.08 eV higher, so near that a negative U isn't shown.", "Counting from the valence-band top, the study from r²SCAN's energies, in HSE06's gap of 2.8 eV, has (0/−1) at 0.76 eV. That puts (0/−1) 2.06 eV below HSE06's conduction-band bottom. That study's energy at a charge of 0 isn't plain r²SCAN's, whose self-interaction tends to spread a carrier. The trapped hole's energy is taken from its orbital, as calculated in the same structure without that carrier.", "At a charge of −1, it has 6 O at 2.10 to 2.19 Å, where Zn had 6 O at 2.09 to 2.16 Å. At a charge of +1, it has 5 O at 1.94 to 2.14 Å, where Zn had 6 O at 2.09 to 2.16 Å (of which 1 O is now 2.39 Å away), and lies 0.3 Å off the site.", "At a charge of +1, DD-RSH-CAM leaves a force of 1.5 eV/Å, net of any in the perfect cell, on an atom, so that state might gain up to some tenths of an eV by relaxing. With self-interaction taken out, the study in r²SCAN traps a hole 0.76 eV from the valence-band top, at a charge of 0. Methods can differ by half an eV or more on such a carrier, even on one structure.", "No starting structure put a second hole into the first one's distortion, so a state with two may lie lower than any here, which would deepen its level or add one.", "The remaining notes are on the crystal's structure and ground state.", "Learned potentials relaxed some other structures of this formula and put them higher, and DFT didn't calculate them, so one may still be lower."]}, "run_times": {"this_property": ["Our DFT code, r²SCAN DFPT permittivity and Born charges with their ground state (14 atoms, 5×5×5 k-mesh, further k-points of its own for the field's response): 3.1 min on 4 vCPUs (Intel Xeon 6975P-C).", "Our DFT code, RPA@r²SCAN dielectric matrix at one q-point with its ground state (14 atoms, 4 k-points, 676 empty bands, 150 eV screening cutoff): 7 s on 16 vCPUs (AMD EPYC).", "Our DFT code, DD-RSH-CAM single point (14 atoms, 4×4×4 k-mesh): 23 s on 16 vCPUs (AMD EPYC).", "Our DFT code, r²SCAN single point (14 atoms, 4×4×4 k-mesh): 7 s on 4 vCPUs (AMD EPYC).", "Our DFT code, HSE06 single point (14 atoms, 4×4×4 k-mesh): 36 s on 16 vCPUs (AMD EPYC).", "Our DFT code, r²SCAN single point with band energies (14 atoms, 5×5×5 k-mesh, bands at 4 k-points): 9 s on 4 vCPUs (AMD EPYC).", "Our DFT code, r²SCAN DFPT Γ-point phonons, permittivity and Born charges with their ground state (14 atoms, 5×5×5 k-mesh, further k-points of its own for the field's response): 59 s on 16 vCPUs (AMD EPYC).", "pydefect, finite-size charge corrections, 14 runs: 2 to 4 s each on 4 vCPUs (AMD EPYC), summing to 38 s.", "Its runs, timed or not, include those on the perfect crystal, and the semilocal search for the defect's structures."]}}